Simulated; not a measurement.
{"formula": "PbPt(SO4)2", "space_group": "C2/m", "property": "spin–orbit splittings at the band edges", "method": {"name": "r²SCAN with spin–orbit coupling", "program": "dft", "known_error": "In our tests on 11 semiconductors with no atom heavier than tellurium, r²SCAN's split-off energies were typically 5% under the measured ones (in Carrier and Wei, arXiv:cond-mat/0403409), while its gaps are usually too narrow, and its spin splittings have had only one test against measurement (Sakano et al., arXiv:1205.3005)."}, "notes": ["The bands, and so the gap, were made self-consistent with spin–orbit coupling, with no atom moved.", "The crystal has an inversion, which with time reversal keeps every level twofold, so no band's spins are split.", "Coordinates of k are in the reciprocal axes of the conventional cell.", "The remaining notes are on the crystal's structure and ground state.", "In our tests on compounds of Rh, Ir, Pd, Pt or Au with oxygen or a halogen, the gap in r²SCAN was typically 30 to 50% narrower than HSE06's, which may itself be too wide."], "structure": {"cell": {"a": 10.077, "b": 5.025, "c": 7.886, "beta": 118.26}, "sites": [["Pb", "2a", 0, 0, 0], ["Pt", "2c", 0, 0, 0.5], ["S", "4i", 0.3995, 0, 0.2196], ["O", "4i", 0.2762, 0, 0.265], ["O", "4i", 0.3573, 0, 0.0147], ["O", "8j", -0.0005, 0.2583, 0.6954]], "relaxed_in": "r²SCAN", "starting_structure": "a calculated one from the Alexandria database"}, "values": {"r²SCAN_gap_without_the_coupling_eV": 2.22, "r²SCAN_gap_with_the_coupling_eV": 2.13, "valence_top_at": "zone-boundary point k = (0.5, 0.5, 0)", "conduction_bottom_at": "near k = (0.16, 0.49, −0.5)", "valence_spin_splitting_meV": 0, "valence_spin_splitting_coefficient_α_eV_Å": 0, "conduction_spin_splitting_meV": 0, "conduction_spin_splitting_coefficient_α_eV_Å": 0}, "ground_state": {"method": "r²SCAN", "program": "dft", "energy_above_hull_meV_per_atom": 28, "magnetic_order": "none"}, "notes_on_the_results": {"notes": ["Without the coupling, neither edge is a threefold level that lies clear of the other bands, so no split-off energy is given."]}, "run_times": {"this_property": ["r²SCAN+SOC single point with band energies (12 atoms, 60 k-points, with a search for the band edges over many further k-points): 21 s on 16 vCPUs (Intel Xeon)."]}}